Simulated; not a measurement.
{"formula": "Na2Ga2GeS6", "space_group": "Fdd2", "property": "relaxed structure and ground state", "method": {"name": "revPBE", "program": "dft", "in_general": "The crystal is relaxed with density functional theory in a plane-wave PAW code, using revPBE, a GGA functional, with spin. DFT starts from a learned potential's guess (PET-MAD or PET-OMat) where that lies near the starting structure, and from the starting structure too where the guess goes far. A few collinear magnetic orders are tried wherever a moment survives, and the relaxation keeps the starting symmetry unless such an order lowers it. All this is at 0 K, for perfectly ordered crystals, without zero-point energy, spin–orbit coupling, a Hubbard U or long-range dispersion forces."}, "values": {"volume_Å3_per_atom": 25.86, "density_g_per_cm3": 2.63, "formation_energy_eV_per_atom": -0.798, "band_gap_eV": 2.6, "least_direct_gap_eV": 2.6, "magnetic_order": "none"}, "structure": {"cell": {"a": 12.72, "b": 23.35, "c": 7.661}, "sites": [["Na", "16b", 0.0844, 0.2071, 0], ["Ga", "16b", 0.1054, 0.1184, 0.5375], ["Ge", "8a", 0, 0, 0.2628], ["S", "16b", 0.0542, 0.4278, 0.5917], ["S", "16b", 0.0707, 0.3631, 0.0627], ["S", "16b", 0.1115, 0.2759, 0.6802]], "relaxed_in": "revPBE", "starting_structure": "a measured one from the Crystallography Open Database", "before_relaxation": {"space_group": "Fdd2", "cell": {"a": 12.405, "b": 22.73, "c": 7.274}, "sites": [["Na", "16b", 0.0814, 0.2052, 0], ["Ga", "16b", 0.1151, 0.1153, 0.5307], ["Ge", "8a", 0, 0, 0.259], ["S", "16b", 0.0478, 0.4241, 0.5792], ["S", "16b", 0.0608, 0.3635, 0.0667], ["S", "16b", 0.1069, 0.2725, 0.6837]]}}, "measured": ["Measured at an unlisted temperature: a = 12.405 Å, b = 22.730 Å and c = 7.274 Å (Yohannan and Vidyasagar, Journal of Solid State Chemistry, 2016; COD 1561497). The relaxed volume is 10.9% larger. In the measured cell, the relaxed fractional coordinates put every atom within 0.15 Å of its measured place."], "notes_on_the_results": {"notes": ["Relaxed Na₂Ga₂GeS₆: space group Fdd2, 22 atoms in the primitive cell, 25.86 Å³ per atom, 2.63 g/cm³", "Neighbours: Na has 4 S at 2.88 to 3.05 Å [NaS₄, with angles of 87 to 141°]. Ga has 4 S at 2.29 to 2.35 Å [GaS₄ tetrahedron, angles 101 to 115°]. Ge has 4 S (2 at 2.24 and 2 at 2.26 Å) [GeS₄ tetrahedron]. S1 has 1 Ge at 2.24 Å, 1 Ga at 2.34 Å (Ge–S–Ga 103°) and 1 Na at 3.05 Å. S2 has 2 Ga at 2.29 and 2.31 Å (108° apart) and 1 Na at 2.89 Å. S3 has 1 Ge at 2.26 Å, 1 Ga at 2.35 Å (Ge–S–Ga 108°) and 2 Na at 2.88 and 2.95 Å. The shortest Ga–Ge distance is 3.59 Å and Ga–Ga 3.72 Å.", "Formation energy: −0.798 eV per atom, from bcc Na (space group Im-3m), α-Ga (space group Cmce), Ge (space group Fd-3m) and orthorhombic S₈ (space group Fddd).", "Magnetism: no moments survive from a start with parallel spins.", "Band gap (revPBE): 2.60 eV, direct, at Γ."]}, "run_times": {"this_calculation": ["revPBE single point, 2 runs (22 atoms): 19 s (21 k-points, spin-polarised) and 23 s (75 k-points) on 4 vCPUs (AMD EPYC).", "revPBE relaxation (22 atoms, 21 k-points, 8 steps): 30 s on 4 vCPUs (AMD EPYC).", "revPBE single point with band energies, 2 runs (22 atoms, 15 k-points): 12 s (bands at 4 k-points) and 22 s (bands at 27 k-points) on 4 vCPUs (AMD EPYC).", "Together these used 7.1 vCPU-minutes."]}}